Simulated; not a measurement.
{"formula": "CaZrV2O8", "space_group": "I-4m2", "property": "point defect", "of": {"defect": "Nb on Zr's site"}, "method": {"name": "DD-RSH-CAM supercell at one k-point, with the atoms held where r²SCAN left them after a search in PBEsol, and corrected for its size", "program": "VASP 6.6.1, with our DFT code for the band gap and the permittivities, and pydefect 0.10.1 for the correction", "known_error": "Seventeen donors' levels were 0.19 eV from measured ones on average, but the six deeper than 0.1 eV were 0.4 off and the worst 1.7."}, "notes": ["Charges from +1 to −1 were calculated, in a supercell of 72 atoms whose images lie 9.9 Å apart. There, at one mean-value k-point, away from Γ, VASP relaxed ten defect structures with PBEsol, and then, with r²SCAN, the best at each charge that the defect held. A relaxation stops, often at its first step in the second functional, once it is predicted to gain under 4 meV more in the first or 8 meV in the second, and that gain is counted. One that runs out of steps may have up to 50 meV left. The size correction (after Kumagai and Oba) uses a static permittivity of 13 to 21 by axis.", "Where Nb has a partly filled d or f shell, its levels are less sure, since its structures and spins come from semilocal functionals, and a hybrid too can misplace such a shell.", "Only the nearest neighbours are listed, so longer bonds may be left out.", "The remaining notes are on the crystal's structure and ground state.", "In our tests on thirteen oxides of pentavalent V, the gap in r²SCAN was from 13% narrower than the measured one to 30% wider, and more often wider."], "caution": "Some of these results are doubtful; see the notes after them.", "values": {"host_band_gap_eV": 5.35, "stable_charges": [1, 0], "transition_levels": [{"charges": "+1/0", "above_valence_band_eV": 3.77, "below_conduction_band_eV": 1.58}]}, "structure": {"cell": {"a": 7.011, "c": 6.143}, "sites": [["Ca", "2a", 0, 0, 0], ["Zr", "2c", 0, 0.5, 0.25], ["V", "2b", 0, 0, 0.5], ["V", "2d", 0, 0.5, 0.75], ["O", "8i", 0.1964, 0, 0.6649], ["O", "8i", 0.3219, 0, 0.0612]], "relaxed_in": "r²SCAN", "starting_structure": "a calculated one from the Materials Project"}, "ground_state": {"method": "r²SCAN", "program": "our DFT code", "energy_above_hull_meV_per_atom": 0, "magnetic_order": "none"}, "notes_on_the_results": {"notes": ["VASP then ran DD-RSH-CAM on three of the defect's structures and on the perfect cell, with the atoms held. Those are the states that were stable in r²SCAN or might become so, with any other spin that lay lowest in PBEsol but that neither of the two could hold, and the hybrid hasn't tested any other charge. The valence-band top is the perfect cell's highest level, moved by r²SCAN's step from its k-point to the true top, and the gap of 5.4 eV is DD-RSH-CAM's by our DFT code. DD-RSH-CAM's share of exact exchange falls from 100% at short range to 23% at long range, which is the inverse of the crystal's electronic permittivity, and is half way between at 0.3 Å. Where a band edge is made of d levels whose shell isn't full, DD-RSH-CAM's gap can be far too wide: by 1 to 3 eV in the monoxides from MnO to NiO (Liu et al., 2020, J. Phys.: Condens. Matter 32, 015502). In our tests it is 0.7 eV too wide in TiO₂, whose shell is empty, and in LiCoO₂, whose cobalt has no moment, it is 6.5 eV where HSE06 gives 4.2.", "As the Fermi level rises through the gap, the defect's charge goes from +1 to 0. (+1/0) lies 3.77 eV above the valence-band top and 1.58 eV below the conduction-band bottom. No negative state was found to be stable in the gap (though the crossing (0/−1) lies only 0.23 eV inside the conduction band).", "Counting from the valence-band top, the study from r²SCAN's energies, in HSE06's gap of 4.0 eV, has (+1/0) at 3.14 eV; (0/−1) at 3.92 eV. That puts (+1/0) 0.84 eV and (0/−1) 0.06 eV below HSE06's conduction-band bottom.", "At a charge of +1, it has 8 O at 2.08 to 2.21 Å, where Zr had 8 O at 2.19 to 2.28 Å. At a charge of 0, with one unpaired electron and 64% of the atoms' spin on one Nb, it has 8 O at 2.14 to 2.22 Å, where Zr had 8 O at 2.19 to 2.28 Å.", "At a charge of −1, DD-RSH-CAM leaves a force of 0.8 eV/Å, net of any in the perfect cell, on an atom of a localised state that misses being stable by 0.23 eV, so that state might gain up to some tenths of an eV by relaxing."]}, "run_times": {"this_property": ["Our DFT code, r²SCAN DFPT permittivity and Born charges with their ground state (12 atoms, 5×5×5 k-mesh, further k-points of its own for the field's response): 16 s on 4 vCPUs (Intel Xeon 6975P-C).", "Our DFT code, RPA@r²SCAN dielectric matrix at one q-point with its ground state (12 atoms, 4 k-points, 630 empty bands, 150 eV screening cutoff): 13 s on 16 vCPUs (Intel Xeon).", "Our DFT code, DD-RSH-CAM single point (12 atoms, 4×4×4 k-mesh): 15 s on 16 vCPUs (AMD EPYC).", "Our DFT code, DD-RSH-CAM's screened stand-in single point with band energies (12 atoms, 4×4×4 k-mesh, bands at 1 k-point): 33 s on 16 vCPUs (AMD EPYC).", "Our DFT code, r²SCAN single point (12 atoms, 4×4×4 k-mesh): 4 s on 4 vCPUs (AMD EPYC 9R45).", "Our DFT code, HSE06 single point with band energies (12 atoms, 4×4×4 k-mesh, bands at 1 k-point): 28 s on 16 vCPUs (AMD EPYC).", "Our DFT code, r²SCAN single point with band energies (12 atoms, 5×5×5 k-mesh, bands at 4 k-points): 8 s on 4 vCPUs (AMD EPYC).", "Our DFT code, r²SCAN DFPT Γ-point phonons, permittivity and Born charges with their ground state (12 atoms, 5×5×5 k-mesh, further k-points of its own for the field's response): 1.8 min on 4 vCPUs (Intel Xeon Platinum 8488C).", "pydefect, finite-size charge corrections, 12 runs: 2 to 3 s each on 4 vCPUs (AMD EPYC), summing to 27 s.", "Its runs, timed or not, include those on the perfect crystal, and the semilocal search for the defect's structures."]}}